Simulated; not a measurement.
{"formula": "Y8PdCu2", "space_group": "C2/m", "property": "magnetic moments under pressure", "method": {"name": "r²SCAN, from cells of slightly less and more volume with the shape and atoms relaxed, at 0 K", "program": "dft", "known_error": "In our tests of r²SCAN on three strongly magnetic metals, the net moment's fall with pressure was within 12% of the measured one in two of them, but three times too small in YFe₂, and in 29 crystals whose d ln m/d ln V was 1 or more, another meta-GGA found no magnetic order in half, and typically differed by a factor of two in the rest."}, "caution": "The crystal's structure or ground state is in some doubt; see the notes after the results.", "values": {"log_moment_slope_with_log_volume": 3.88, "hydrostatic_bulk_modulus_GPa": 52.7}, "structure": {"cell": {"a": 17.591, "b": 5.119, "c": 6.719, "beta": 107.23}, "sites": [["Y", "4i", 0.0908, 0, 0.4495], ["Y", "4i", 0.1711, 0, 0.9836], ["Y", "4i", 0.3007, 0, 0.6661], ["Y", "4i", 0.4656, 0, 0.2098], ["Pd", "2a", 0, 0, 0], ["Cu", "4i", 0.3179, 0, 0.2733]], "relaxed_in": "r²SCAN", "starting_structure": "a calculated one from the Alexandria database"}, "ground_state": {"method": "r²SCAN", "program": "dft", "energy_above_hull_meV_per_atom": 48, "magnetic_order": "ferromagnetic"}, "notes_on_the_results": {"notes": ["With 2% less and more volume (steps of 0.02 in ln V), and the shape and atoms relaxed, in the same magnetic order, the pressure changes by +1.09 and −1.01 GPa, which is a bulk modulus of 52.7 GPa. Each 1% of volume changes a by 0.32%, b by 0.33% and c by 0.24%, and the angles too.", "The integral of the spin density's size, which is 0.12 μB per atom, changes by −8.57% when squeezed and by +6.94% when stretched, so d ln m/d ln V is 3.88. The net moment changes by −0.109 and +0.087 μB per formula unit.", "The remaining notes are on the crystal's structure and ground state.", "DFT often gives a metal weak moments that the real one lacks, so this one's may not be real."]}, "run_times": {"this_property": ["r²SCAN relaxation in a fixed cell, 9 runs (11 atoms, 320 k-points, spin-polarised): from 37 s (2 steps) to 3.3 min (4 steps) on 16 vCPUs, summing to 17 min."]}}